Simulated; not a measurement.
{"formula": "FeScO3", "space_group": "P6_3cm", "property": "band gap", "method": {"name": "HSE06, without phonons or spin–orbit coupling", "program": "dft", "known_error": "In our tests on 44 magnetic insulators of 3d metals, HSE06 missed the measured gap, mostly an edge of absorption, by 0.7 eV on average, and was usually too wide."}, "notes": ["Whether the gap is direct is judged in the zone of the magnetic cell, which is twice as large as the crystal's primitive cell and folds its bands.", "Excitations within a partly filled d shell can absorb light far below this gap.", "The remaining notes are on the crystal's structure and ground state.", "A non-collinear magnetic order, of which none was calculated, may be lower.", "r²SCAN+U can choose the wrong magnetic order, or give one to a crystal that really has none."], "caution": "The crystal's structure or ground state is in some doubt; see the notes after the results.", "structure": {"cell": {"a": 5.763, "c": 11.605}, "sites": [["Fe", "6c", 0.3338, 0, 0], ["Sc", "2a", 0, 0, 0.2264], ["Sc", "4b", "1/3", "2/3", 0.2657], ["O", "2a", 0, 0, 0.027], ["O", "4b", "1/3", "2/3", 0.4785], ["O", "6c", 0.306, 0, 0.8307], ["O", "6c", 0.3617, 0, 0.1668]], "relaxed_in": "r²SCAN+U (U = 2.5 eV on Fe)", "starting_structure": "a calculated one from the Materials Project"}, "values": {"band_gap_eV": 3.03, "gap_type": "direct", "least_direct_gap_eV": 3.03, "sizes_of_the_largest_moments_within_atomic_spheres_μB": {"Fe": 3.9, "O": 0.12}}, "measured": ["Measured on ScFeO3 (R3c): ordered moment 3.71 μB (for Fe, 5 K, neutron powder diffraction)."], "ground_state": {"method": "r²SCAN+U", "program": "dft", "energy_above_hull_meV_per_atom": 23, "band_gap_eV": 1.97, "magnetic_order": "antiferromagnetic"}, "notes_on_the_results": {"notes": ["The remaining notes are on the crystal's structure and ground state.", "In rougher runs, whose k-points may differ, another magnetic order lies only 0.3 meV per Fe below the one that is given, and has a gap in r²SCAN+U that is about 0.4 eV narrower.", "In its magnetic order, a distortion shifts atoms by up to 0.02 Å, which is averaged out in the structure that is given."]}, "run_times": {"this_property": ["HSE06 single point with band energies (60 atoms, 8 k-points, bands at 8 k-points, spin-polarised): 4.2 min on 32 vCPUs (AMD EPYC)."]}}